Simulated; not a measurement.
{"formula": "SrCuRuO5", "space_group": "C2/c", "property": "electric field gradients and quadrupole couplings", "method": {"name": "r²SCAN+U (U = 3 eV on Cu)", "program": "dft", "known_error": "In our tests on 74 crystals, none a known magnet or with a U, 83 quadrupole couplings lay typically 10% from the measured ones, but small ones can be far off, and in four salts with nearly degenerate d orbitals Fe's Mössbauer splittings were mostly 1.6 to 3 times too large."}, "notes": ["The gradients are for atoms at rest. Vzz is the tensor's principal value of largest size. A coupling is the size of eQVzz/h, for the isotope's tabulated quadrupole moment Q (Stone, IAEA, INDC(NDS)-0833, 2021). A site's number counts its element's sites in the structure's order.", "The gradients are those of the magnetic state, whose order, uneven filling of the orbitals or slight distortion can give a site a gradient or an asymmetry that the structure's symmetry forbids. Where it makes a site's atoms differ, the largest is given. An NQR line leaves out the hyperfine field of that order, which would split it.", "The remaining notes are on the crystal's structure and ground state.", "r²SCAN+U can choose the wrong magnetic order, or give one to a crystal that really has none."], "caution": "Some of these results are doubtful; see the notes after them.", "values": {"sites": {"Sr": {"Vzz_1e21_V_per_m2": 9.2, "asymmetry": 0.12, "isotope": "87Sr", "quadrupole_coupling_size_MHz": 67.8, "highest_NQR_line_MHz": 11.3}, "Cu": {"Vzz_1e21_V_per_m2": -13.2, "asymmetry": 0.03, "Vzz_axis": "at 73° to its shortest bond (to O)", "isotope": "63Cu", "quadrupole_coupling_size_MHz": 70.0, "highest_NQR_line_MHz": 35.0}, "Ru": {"Vzz_1e21_V_per_m2": 4.19, "asymmetry": 0.95, "isotope": "101Ru", "quadrupole_coupling_size_MHz": 46.6, "highest_NQR_line_MHz": 12.4}, "O1": {"Vzz_1e21_V_per_m2": 7.81, "asymmetry": 0.24, "isotope": "17O", "quadrupole_coupling_size_MHz": 4.84, "highest_NQR_line_MHz": 1.43}, "O2": {"Vzz_1e21_V_per_m2": 6.57, "asymmetry": 0.51, "isotope": "17O", "quadrupole_coupling_size_MHz": 4.06, "highest_NQR_line_MHz": 1.17}, "O3": {"Vzz_1e21_V_per_m2": 6.01, "asymmetry": 0.34, "isotope": "17O", "quadrupole_coupling_size_MHz": 3.72, "highest_NQR_line_MHz": 1.09}}}, "structure": {"cell": {"a": 6.224, "b": 9.388, "c": 7.244, "beta": 108.33}, "sites": [["Sr", "4e", 0, 0.3342, 0.25], ["Cu", "4e", 0, 0.6817, 0.25], ["Ru", "4a", 0, 0, 0], ["O", "4e", 0, 0.0652, 0.25], ["O", "8f", 0.0794, 0.1908, 0.5847], ["O", "8f", 0.1897, 0.4514, 0.9405]], "relaxed_in": "r²SCAN+U (U = 3 eV on Cu)", "starting_structure": "a calculated one from the Alexandria database"}, "ground_state": {"method": "r²SCAN+U", "program": "dft", "energy_above_hull_meV_per_atom": 95, "magnetic_order": "ferrimagnetic"}, "notes_on_the_results": {"notes": ["By Löwdin's projections, Cu's d orbitals hold 9.28 electrons, and dxy + dx²−y² − (dxz + dyz)/2 − dz² is −0.52, with z along the axis of Vzz. These counts move charge from anions to cations, so they compare only between sites with like neighbours, and to about 0.03 electron. A positive imbalance makes Vzz more positive, but uneven p orbitals, which aren't counted, often outweigh it.", "At Sr, Ru, O1, O2 and O3, a coarser mesh of k-points may change the gradient by up to a quarter, or by 0.04 × 10²¹ V/m² where it is small.", "Where the asymmetry is near 1, Vzz's sign and axis say little.", "The remaining notes are on the crystal's structure and ground state.", "The electrons with a U may settle in several states, and this is the lowest that a search found in this cell.", "The crystal comes out as a metal with its U, which suits insulators: a U favours moments, and an order of charges or orbitals that would open a gap can be missed.", "The ground state leaves out spin–orbit coupling, which is strong on Ru, and can change or remove the moments, and with them the order and any gap."]}, "run_times": {"this_property": ["r²SCAN+U single point with electric field gradients, 2 runs (16 atoms, spin-polarised): 52 s (512 k-points) and 1.8 min (960 k-points) on 16 vCPUs (AMD EPYC).", "r²SCAN+U single point (16 atoms, 480 k-points, spin-polarised): 80 s on 16 vCPUs (AMD EPYC).", "Together these used 63 vCPU-minutes."]}}